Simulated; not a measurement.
{"material": "amorphous As₁₆Se₇₈Te₆", "nominal_atomic_percent": {"As": 16.0, "Se": 78.0, "Te": 6.0}, "how_its_cells_were_made": "A learned potential (a NEP) cooled 6 melts of about 100 atoms (starting temperature 1200 K) at 0.7 K/ps, under 0.3 GPa, and another, PET-MAD, annealed them. VASP, in r²SCAN+rVV10 without spin, then relaxed each glass's atoms and volume at 0 K. The melts were cooled under a load, which was chosen to bring six trial glasses near their measured densities. So fast a quench leaves more disorder than a real glass has, and the composition may really crystallise or unmix.", "cells": 5, "density": {"method": "The volume that VASP's r²SCAN+rVV10 gave after the learned potential's quench.", "known_error": "It was about 4% under the measured density in 32 chalcogenide glasses and films.", "g_per_cm3": 4.42}, "thermal_conductivity": {"method": "Calculated by the harmonic theory of Allen and Feldman, in r²SCAN+rVV10 without spin, by our plane-wave PAW DFT code. That relaxed each cell's atoms again at its volume, to 0.003 eV/Å, and found its force constants by perturbation theory, at 300 eV and Γ. They were interpolated to 4×4×4 wavevectors, with the long-ranged forces of the Born charges. Those forces are left out in cell 3, where the filled and empty levels at that k-point, which may be a defect's, lie within 0.5 eV, and the levels there are smeared by 0.05 eV. A mode's diffusivity sums its couplings to the others by the heat flux, and we gave that sum's delta function a Gaussian's standard deviation of 0.34 to 0.35 meV, which is four spacings of the lower half of the modes. The modes have Bose–Einstein statistics, and the structure is frozen at every temperature. Anharmonicity, the long free paths of sound waves, any electrons' heat and a film's interfaces are left out.", "known_error": "It usually reads low, and it failed its check on changes. For about 35 chalcogenide glasses and films at room temperature, it gave a median of about 0.75 of the measured value, and 0.6 to 1.15 for eight in ten. Most bulk selenides read about 0.7, as did Ge₂Sb₂Te₅, the best-measured film, while one laboratory's films and two Te-rich glasses mostly read high. It followed the changes among bulk Ge–Ga–Se glasses, but among like tellurides it did worse than assuming none. Other temperatures are unchecked, and many such glasses soften or crystallise below 600 K.", "numerical_tests": "In tests on about ten chalcogenide cells, another k-point moved the value at 300 K by up to 4%, and the recommended 500 eV by about 1% at most. Leaving out the Born charges' forces lowered it by 2 to 6%. VASP's force constants, with our own sum, gave 7% more in one cell. Twice the atoms moved GeSe₂'s by −1 ± 3%.", "cautions": ["Some of these results are doubtful; see the notes after them."], "at_300_k_w_per_m_k": 0.134, "its_standard_error_over_the_cells": 0.002, "by_cell_at_300_k_w_per_m_k": {"1": 0.134, "2": 0.132, "3": 0.134, "4": 0.131, "5": 0.141}, "thermal_diffusivity_at_300_k_mm2_per_s": 0.103, "by_temperature_w_per_m_k": {"100 K": 0.124, "150 K": 0.13, "200 K": 0.132, "250 K": 0.134, "300 K": 0.134, "400 K": 0.135, "500 K": 0.135, "600 K": 0.135}, "notes_on_the_results": {"cautions": ["In cell 2, some interpolated modes away from Γ are imaginary, and are left out."]}}, "minimum_thermal_conductivity": {"method": "Cahill and Pohl's formula, for comparison, with the speeds of sound from Voigt's averages of VASP's r²SCAN+rVV10 elastic constants. For those a learned potential proposed how the ions follow a strain.", "known_error": "It reads high. For about 35 chalcogenides, the value at 300 K was a median 1.3 times the measured one, and 1.1 to 2.1 for eight in ten. Such cells' Young's moduli average about 14% under the measured ones, so the speeds are probably a little low.", "longitudinal_and_transverse_speeds_km_per_s": [2.03, 1.04], "at_300_k_w_per_m_k": 0.23, "at_high_temperature_w_per_m_k": 0.23}, "thermodynamics": {"method": "Our harmonic sums over the same r²SCAN+rVV10 modes of our DFT code, at constant volume.", "known_error": "They weren't checked against measurements. They leave out anharmonicity, expansion, the glass transition and the configurational entropy.", "heat_capacity_j_per_g_k": {"100 K": 0.224, "150 K": 0.261, "200 K": 0.279, "250 K": 0.288, "300 K": 0.293, "400 K": 0.299, "500 K": 0.302, "600 K": 0.303}, "vibrational_entropy_at_300_k_j_per_k_and_mole_of_atoms": 44.4, "zero_point_energy_mev_per_atom": 24.2}, "vibrations": {"method": "Our sums over the same harmonic r²SCAN+rVV10 modes and Allen–Feldman diffusivities of our DFT code, with the cells pooled. A participation ratio is 1 where all atoms share a mode's energy equally.", "known_error": "They weren't checked against measurements. In four cells of various glasses, VASP's wavenumbers agreed within about 5 cm⁻¹ (root mean square). So small a cell describes the lowest band poorly, and overstates a localised mode's participation ratio.", "columns": ["per cent of the modes", "their mean diffusivity in mm²/s", "per cent of the conductivity at 300 K", "their mean participation ratio at Γ", "per cent of the infrared intensity at Γ, by the Born charges of cells 1, 2, 4 and 5"], "by_wavenumber_per_cm": {"0 to 20": [3.9, 0.383, 15.1, 0.47, 0.4], "20 to 40": [11.5, 0.245, 28.5, 0.51, 2.3], "40 to 60": [12.5, 0.17, 21.4, 0.47, 3.8], "60 to 80": [11.0, 0.128, 14.2, 0.44, 5.8], "80 to 100": [9.2, 0.091, 8.3, 0.37, 4.6], "100 to 120": [8.6, 0.057, 4.8, 0.31, 6.9], "120 to 140": [6.0, 0.028, 1.7, 0.19, 5.4], "140 to 160": [2.1, 0.011, 0.2, 0.08, 7.3], "160 to 180": [0.8, 0.018, 0.1, 0.05, 4.6], "180 to 200": [2.6, 0.013, 0.3, 0.06, 10.4], "200 to 220": [5.8, 0.019, 1.0, 0.11, 15.4], "220 to 240": [8.4, 0.025, 1.9, 0.18, 13.8], "240 to 260": [8.9, 0.019, 1.5, 0.15, 10.7], "260 to 280": [7.8, 0.013, 0.9, 0.12, 7.4], "280 to 300": [0.9, 0.001, 0.0, 0.03, 0.9], "300 to 320": [0.1, 0.0, 0.0, 0.03, 0.2]}}, "dielectric_response": {"method": "Perturbation theory in r²SCAN+rVV10 by our DFT code, on one shifted k-point, with the ions' part from the harmonic modes at Γ. One soft mode can dominate that part in a cell, so these are medians over cells 1, 2, 4 and 5.", "known_error": "These weren't checked against measurements, and defect levels in a quenched cell's gap can inflate them. In 99 chalcogenide cells the electronic constant was a median 6% above that of a method in VASP, and the static one 9%. In cells 1, 4 and 5, the program warned that the k-points may be too few for this response.", "electronic_dielectric_constant": 8.64, "static_dielectric_constant": 12.9, "mean_born_charges_e": {"As": 1.82, "Se": -0.46, "Te": 1.35}}, "notes_on_the_results": {"remarks": ["One melt gave no relaxation. The relaxation stalled."]}, "run_times": ["r²SCAN+rVV10 relaxation, perturbation theory with a field and Allen–Feldman sums in our DFT code, 4 runs (100 atoms): 1,169 to 1,773 s each on 16 vCPUs (AMD EPYC).", "r²SCAN+rVV10 relaxation, perturbation theory and Allen–Feldman sums in our DFT code (100 atoms): 1,208 s on 16 vCPUs (AMD EPYC)."]}